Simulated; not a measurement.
{"formula": "Ba2SnIr3O12", "space_group": "C2", "property": "Mössbauer parameters", "of": {"nucleus": "193Ir"}, "method": {"name": "r²SCAN", "program": "dft", "known_error": "These runs use the DFT code's usual PAW data, as the ground state did."}, "notes": ["The hyperfine field rests on the calculated magnetic order, leaves out its orbital and dipolar parts, which can be as large, and isn't given as a value. It has hardly been tested at this nucleus, and may be several times off.", "Spin–orbit coupling is left out, which can move the gradients at and beside Sn and Ir. In our tests it moved some heavy elements' by next to nothing, and Bi's in Bi₂Se₃ by over half.", "The gradients are those of the magnetic state, whose order, uneven filling of the orbitals or slight distortion can give a site a gradient or an asymmetry that the structure's symmetry forbids.", "The gradient at Ir depends on how its open d shell is filled, which spin–orbit coupling, left out here, can change. In our tests on four salts of Fe with nearly degenerate d orbitals, the splittings were mostly 1.6 to 3 times too large.", "The remaining notes are on the crystal's structure and ground state.", "The ground state's band edges weren't searched for again with spin–orbit coupling, so its gap with that may be too wide. The ground state's two gaps alone don't show whether spin–orbit coupling has inverted the bands.", "With spin–orbit coupling a gap in r²SCAN is usually too narrow, unless the bands are inverted, so it needn't be nearer the real one than the gap without.", "The magnetic orders were compared without spin–orbit coupling, which is strong on Ir, and can change which is lowest.", "r²SCAN can choose the wrong magnetic order, or give one to a crystal that really has none."], "caution": "The crystal's structure or ground state is in some doubt; see the notes after the results.", "structure": {"cell": {"a": 12.383, "b": 7.115, "c": 7.253, "beta": 125.75}, "sites": [["Ba", "4c", 0.1083, 0, 0.3567], ["Sn", "2a", 0, 0.5673, 0], ["Ir", "2b", 0, 0.5768, 0.5], ["Ir", "4c", 0.2478, 0.3282, 0.0053], ["O", "4c", 0.0874, 0.5951, 0.3462], ["O", "4c", 0.1143, 0.7838, 0.6752], ["O", "4c", 0.1149, 0.386, 0.6949], ["O", "4c", 0.1213, 0.7944, 0.0588], ["O", "4c", 0.1333, 0.3527, 0.102], ["O", "4c", 0.177, 0.0776, 0.8972]], "relaxed_in": "r²SCAN", "starting_structure": "a calculated one from the Alexandria database"}, "values": {"sites": {"Ir1": {"isomer_shift_mm_per_s": 0.53, "quadrupole_splitting_mm_per_s": 1.44, "Vzz_1e21_V_per_m2": 9.2, "asymmetry": 0.31, "Vzz_axis": "towards a neighbouring O", "contact_hyperfine_field_T": null}, "Ir2": {"isomer_shift_mm_per_s": 0.22, "quadrupole_splitting_mm_per_s": 3.99, "Vzz_1e21_V_per_m2": 24.9, "asymmetry": 0.49, "Vzz_axis": "at 66° to its shortest bond (to O)", "contact_hyperfine_field_T": null}}, "mean_isomer_shift_mm_per_s": 0.33}, "ground_state": {"method": "r²SCAN", "program": "dft", "energy_above_hull_meV_per_atom": 86, "magnetic_order": "antiferromagnetic", "kind_of_order_is_decided_in_this_method": false}, "notes_on_the_results": {"notes": ["The parameters are for atoms at rest. Velocities are for the γ ray of 73 keV. The splitting has the sign of eQVzz, for the ground level's tabulated quadrupole moment Q of +751 mb (Stone, IAEA, INDC(NDS)-0833, 2021). A site's number counts its element's sites in the structure's order.", "At Ir1 the calculation gives a contact hyperfine field of size 69.6 T.", "At Ir2 the calculation gives a contact hyperfine field of size 42.3 T.", "By Löwdin's projections in the DFT code, Ir1's d orbitals hold 6.61 electrons, and dxy + dx²−y² − (dxz + dyz)/2 − dz² is 0.00, with z along the axis of Vzz; Ir2's d orbitals hold 6.70 electrons, and dxy + dx²−y² − (dxz + dyz)/2 − dz² is +0.36, with z along the axis of Vzz. These counts move charge from anions to cations, so they compare only between sites with like neighbours, and to about 0.03 electron. A positive imbalance makes Vzz more positive, but uneven p orbitals, which aren't counted, often outweigh it.", "The isomer shift is against Ir metal, from the density at the nucleus by a straight line that is fitted to the measured shifts of 7 sites. So few sites make the known error itself unsure, and five of them are complex ions, which we calculated in salts of our own choice.", "The remaining notes are on the crystal's structure and ground state.", "The crystal's relaxation began in space group R-3m with 18 atoms in the primitive cell, and didn't keep that symmetry.", "Without a U, the gap in r²SCAN of a compound with moments on an open d shell can be several times too narrow."]}, "run_times": {"this_property": ["r²SCAN single point with electric field gradients (36 atoms, 72 k-points, spin-polarised): 29 s on 16 vCPUs (Intel Xeon).", "r²SCAN single point (36 atoms, 72 k-points, spin-polarised): 82 s on 16 vCPUs (AMD EPYC).", "Together these used 30 vCPU-minutes."]}}